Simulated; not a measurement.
{"formula": "K2UW3O12", "space_group": "R-3m", "property": "relaxed structure and formation energy", "method": {"name": "r²SCAN+U (U = 1 eV on uranium and 3 eV on W)", "program": "dft", "known_error": "On oxides and halides of Ce and uranium in our tests, it missed measured formation enthalpies by 0.04 eV per atom on average."}, "notes": ["A learned potential took the relaxation's first steps, and DFT finished it. No distortion of lower symmetry was looked for, except any that an order of spins or orbitals brings, so the crystal may be unstable against one.", "The values with spin–orbit coupling rest on a further run, with no atom moved and the spins started along c. All the others leave it out.", "The hull is built from a list of measured and predicted phases of these elements, in the same method. Most of those were relaxed by a learned potential and then loosely by DFT, which in a few left the potential's cell as it was.", "The energies of the metals with a U, and of O₂, F₂ and Cl₂, each have a shift that is fitted to measured formation enthalpies.", "The states at the Fermi level are averaged over about 0.1 eV.", "A label such as O1 counts that element's sites, in the structure's order.", "The formation energy is relative to bcc K, uranium's fitted energy, W's fitted energy and O₂'s fitted energy.", "Our list of phases has no other structure of this formula, so none was compared.", "The moments on uranium are the spins alone, without the orbital moment, which opposes the spin and is usually as large or larger. The real moments on uranium, and their order, may be quite different, or they may vanish.", "Uranium has no stable isotope, so this crystal is radioactive.", "The formation energy isn't corrected for spin–orbit coupling.", "r²SCAN+U can choose the wrong magnetic order, or give one to a crystal that really has none."], "caution": "Some of these results are doubtful; see the notes after them.", "structure": {"cell": {"a": 7.353, "c": 18.739}, "sites": [["K", "6c", 0, 0, 0.3388], ["U", "3a", 0, 0, 0], ["W", "9d", 0.5, 0, 0.5], ["O", "18h", 0.1212, 0.8788, 0.1797], ["O", "18h", 0.1401, 0.8599, 0.9344]], "relaxed_in": "r²SCAN+U (U = 1 eV on uranium and 3 eV on W)", "before_relaxation": {"source": "a calculated one from the Alexandria database", "space_group": "R-3m", "cell": {"a": 7.443, "c": 18.876}, "sites": [["K", "6c", 0, 0, 0.347], ["U", "3a", 0, 0, 0], ["W", "9d", 0.5, 0, 0.5], ["O", "18h", 0.1237, 0.8763, 0.1815], ["O", "18h", 0.1353, 0.8647, 0.9372]]}}, "values": {"formation_energy_eV_per_atom": -2.469, "energy_above_hull_meV_per_atom": 58, "band_gap_eV": 0.0, "states_at_fermi_level_per_eV_per_atom": 0.13, "unenhanced_sommerfeld_coefficient_mJ_per_K2_per_mol_of_atoms": 0.3, "density_g_per_cm3": 6.02, "volume_Å3_per_atom": 16.25, "magnetic_order": "ferromagnetic", "kind_of_order_is_decided_in_this_method": true, "net_moment_μB_per_formula_unit": 2.0, "band_gap_with_spin_orbit_eV": 0.0, "states_at_fermi_level_with_spin_orbit_per_eV_per_atom": 0.14, "dimensions_of_bonding": 3, "is_polar": false, "nearest_neighbours_Å": {"W–O": 1.92, "U–O": 2.17, "K–O": 2.8}, "neighbours": {"K": "3 O at 2.80 Å [KO₃, with angles of 99°; 3 more O at 3.36 Å]", "U": "6 O at 2.17 Å [UO₆ octahedron]", "W": "6 O at 1.92 Å [WO₆ octahedron]", "O1": "2 W at 1.92 Å (147° apart)", "O2": "1 W at 1.92 Å, 1 U at 2.17 Å and 1 K at 2.80 Å"}, "shortest_distances_of_other_pairs_Å": {"W–W": 3.68, "U–W": 3.78, "K–W": 3.86}, "lowest_mixture_of_other_formulas": [{"formula": "K2W4O13", "space_group": "P1", "share_of_atoms": 0.528, "formation_energy_eV_per_atom": -2.277, "structure_is_from": "the Materials Project"}, {"formula": "K2W2O7", "space_group": "P2_1/c", "share_of_atoms": 0.306, "formation_energy_eV_per_atom": -2.32, "structure_is_from": "the Materials Project"}, {"formula": "UO2", "space_group": "Cmce", "share_of_atoms": 0.167, "formation_energy_eV_per_atom": -3.696, "structure_is_from": "our own calculations"}], "energy_above_that_mixture_meV_per_atom": 58}, "notes_on_the_results": {"notes": ["Through its 6 O, U shares corners with 6 W. Through its 6 O, W shares corners with 2 U and 4 W (W–O–W 147°). That count leaves out K.", "Occupations of the f and d shells' natural orbitals, out of 1 for each spin, with U = 1 eV on uranium and 3 eV on W: U, majority 1.00, 0.33 × 2, 0.18, 0.08, 0.07 × 2 and minority 0.14 × 3, 0.06 × 3, 0.00; W, majority 0.50, 0.39 × 2, 0.37, 0.31 and minority 0.39, 0.37, 0.30 × 2, 0.28. These 5f orbitals are found without spin–orbit coupling, which would mix them, so the real states are combinations of them.", "The electrons with a U may settle in several states, and this is the lowest that a search found in this cell.", "Its Fermi level lies about 0.6 eV above a gap of about 0.8 eV, with 1 electron between them for every 18 atoms.", "The crystal comes out as a metal with its U, which suits insulators: a U favours moments, and an order of charges or orbitals that would open a gap can be missed."]}, "run_times": {"relaxation_and_ground_state": ["The learned potential PET-OMat, first guess at the structure, which DFT may not use (18 atoms): 9 s on 4 vCPUs (AMD EPYC).", "r²SCAN+U single point, 11 runs (18 atoms): from 24 s (16 k-points, spin-polarised, light settings) to 62 s (98 k-points, spin-polarised, light settings) on 4 vCPUs (Intel Xeon), summing to 7.7 min.", "r²SCAN+U single point, 10 runs (spin-polarised): from 17 s (18 atoms, 128 k-points, light settings) to 5.5 min (36 atoms, 200 k-points) on 16 vCPUs (Intel Xeon), summing to 14 min.", "r²SCAN+U search for the lowest filling of the orbitals, 2 runs (18 atoms, 2×2×2 k-mesh, spin-polarised, light settings): 32 s to 6.0 min each on 4 vCPUs (Intel Xeon).", "r²SCAN+U relaxation, 5 runs (spin-polarised): from 64 s (18 atoms, 5×5×5 k-mesh, 6 steps) to 22 min (36 atoms, 72 k-points, 12 steps) on 16 vCPUs (Intel Xeon), summing to 34 min.", "r²SCAN+U single point with band energies, 3 runs (18 atoms, 400 k-points, spin-polarised): from 68 s (bands at 12 k-points) to 79 s (bands at 7 k-points) on 16 vCPUs (Intel Xeon), summing to 3.7 min.", "r²SCAN+U single point with density of states (18 atoms, 4×4×4 k-mesh, 8×8×8 k-mesh for the density of states, spin-polarised): 42 s on 16 vCPUs (Intel Xeon).", "r²SCAN+U+SOC single point with density of states (18 atoms, 4×4×4 k-mesh, 8×8×8 k-mesh for the density of states): 3.7 min on 16 vCPUs (Intel Xeon).", "Together these used 16 vCPU-hours."]}}